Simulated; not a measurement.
{"formula": "Cu2ZnSnS4", "space_group": "Pmn2_1", "property": "point defect", "of": {"defect": "S vacancy", "site": ["S", "4b", 0.2432, 0.1554, 0.3628]}, "method": {"name": "r²SCAN supercell at one k-point, searched from several starting structures in PBEsol, corrected for its size, and set against HSE06's band edges", "program": "VASP 6.6.1, with our DFT code for the band edges and the permittivity, and pydefect 0.10.1 for the correction", "known_error": "Seven anion vacancies' levels were 0.6 eV from measured ones on average; formation energies were 0.5 eV off for Schottky and Frenkel pairs, nearly all in halides, and a like calculation of neutral oxygen vacancies was 0.8 eV off."}, "notes": ["The remaining notes are on the crystal's structure and ground state.", "A real form can lie above another if it is made at high pressure or temperature. DFT can also misrank two forms, as r²SCAN puts rutile above anatase, and hcp Co above bcc.", "r²SCAN puts Cu's and Ag's filled d levels too high, so such a compound's gap is typically 0.6 to 1.1 eV too narrow, and can close."], "caution": "Some of these results are doubtful; see the notes after them.", "structure": {"cell": {"a": 7.607, "b": 6.615, "c": 6.304}, "sites": [["Cu", "4b", 0.2508, 0.1683, 0], ["Zn", "2a", 0, 0.3341, 0.4953], ["Sn", "2a", 0, 0.664, 0.9957], ["S", "2a", 0, 0.3177, 0.867], ["S", "2a", 0, 0.671, 0.383], ["S", "4b", 0.2432, 0.1554, 0.3628]], "relaxed_in": "r²SCAN", "starting_structure": "a calculated one from the Materials Project"}, "values": {"host_band_gap_eV": 1.22, "stable_charges": [0], "further_charges_may_be_stable": true, "transition_levels": [], "formation_energy_with_fermi_level_at_valence_band_top_eV": {"0": 1.12}, "formation_energy_with_fermi_level_in_mid_gap_eV": 1.12, "growth_for_these_energies": {"favours_the_defect": "most", "chemical_potentials_from_elements_at_0_K_eV": {"S": -0.84}, "in_equilibrium_with": ["the phases into which the crystal would decompose, in its place", "elemental Cu", "solid SnS from the Materials Project", "solid ZnS from the Materials Project"]}, "opposite_growth": {"chemical_potentials_from_elements_at_0_K_eV": {"S": -0.51}, "in_equilibrium_with": ["the phases into which the crystal would decompose, in its place", "solid ZnS from the Materials Project", "solid Cu₃SnS₄ from Alexandria", "solid Sn₂S₃ from the Materials Project"], "adds_to_formation_energy_eV": 0.33}}, "ground_state": {"method": "r²SCAN", "program": "our DFT code", "energy_above_hull_meV_per_atom": 10, "magnetic_order": "none"}, "notes_on_the_results": {"notes": ["Charges from +2 to 0 were calculated, in a supercell of 64 atoms whose images lie 11.9 Å apart. There, at one mean-value k-point, away from Γ, VASP relaxed eight defect structures with PBEsol, and then, with r²SCAN, the best at each charge that the defect held. A relaxation stops, often at its first step in the second functional, once it is predicted to gain under 4 meV more in the first or 8 meV in the second, and that gain is counted. One that runs out of steps may have up to 50 meV left. The size correction (after Kumagai and Oba) uses a static permittivity of 9.9 to 11.2 by axis, from our DFT code's perturbation theory with r²SCAN. That functional gives this crystal a direct gap of only 0.39 eV, so the permittivity is a rough one, from a coarse k-mesh that avoids the points of high symmetry. Of three sites it is on the one that is lowest at a charge of +2, by 0.12 and 0.24 eV in PBEsol. Its other charges were started only there, and on another site its levels may differ.", "Aligned by the mean electrostatic potential, HSE06's valence-band top lies 0.68 eV below r²SCAN's, and its conduction-band bottom 0.13 eV above r²SCAN's, whose gap is 0.41 eV with the supercell's settings. These values leave out spin–orbit coupling, which hardly changes the ground state's gap. Unless it is said below, a deep level stays put while those edges move, so its depth changes by that edge's shift.", "The defect is neutral at every Fermi level, with no level in the gap.", "At a charge of 0, its 2 nearest Cu (at first 2.30 Å away) move about 0.55 Å outwards, its nearest Zn (at first 2.35 Å away) moves about 0.45 Å outwards, and its nearest Sn (at first 2.44 Å away) moves about 0.6 Å inwards.", "These energies put the crystal 10 meV per atom above its competing phases of other formulas, which is within the functional's error, so it is taken as level with them, which narrows the chemical potentials' range or fixes them.", "No run was made at a negative charge, since the search stops where PBEsol shows no level of the defect's own for more electrons, so such a state isn't ruled out.", "The remaining notes are on the crystal's structure and ground state.", "Another structure of this formula, a measured one (COD 4328658) in space group I-4, lies 8 meV per atom below the crystal."]}, "run_times": {"this_property": ["Our DFT code, r²SCAN single point (16 atoms, 36 k-points): 27 s on 4 vCPUs (Intel Xeon).", "Our DFT code, HSE06 single point (16 atoms, 54 k-points): 2.9 min on 16 vCPUs (AMD EPYC).", "Our DFT code, r²SCAN single point with band energies (16 atoms, 64 k-points, bands at 4 k-points): 48 s on 4 vCPUs (Intel Xeon).", "Our DFT code, r²SCAN DFPT permittivity and Born charges with their ground state (16 atoms, 36 k-points): 5.3 min on 16 vCPUs (AMD EPYC).", "Our DFT code, r²SCAN DFPT Γ-point phonons with their ground state (16 atoms, 36 k-points): 75 min on 16 vCPUs (AMD EPYC).", "pydefect, finite-size charge corrections, 5 runs: 2 to 3 s each on 4 vCPUs (AMD EPYC), summing to 13 s.", "Its runs, timed or not, include those on the perfect crystal, and any on an element, but not those behind its hull of competing phases."]}}